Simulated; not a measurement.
{"formula": "KCu2IBrCl", "space_group": "P2_1/m", "property": "spin–orbit splittings at the band edges", "method": {"name": "r²SCAN with spin–orbit coupling", "program": "dft", "known_error": "In our tests on 11 semiconductors with no atom heavier than tellurium, r²SCAN's split-off energies were typically 5% under the measured ones (in Carrier and Wei, arXiv:cond-mat/0403409), while its gaps are usually too narrow, and its spin splittings have had only one test against measurement (Sakano et al., arXiv:1205.3005)."}, "notes": ["The bands, and so the gap, were made self-consistent with spin–orbit coupling, with no atom moved.", "The crystal has an inversion, which with time reversal keeps every level twofold, so no band's spins are split.", "The remaining notes are on the crystal's structure and ground state.", "r²SCAN binds monovalent Cu in halides too weakly against divalent Cu and the metal, by 0.3 to 0.5 eV for each Cu atom in our tests against measurement. So it makes the real CuCl, CuBr and CuI unstable, and halides with less Cu too stable.", "r²SCAN+rVV10 puts Cu's and Ag's filled d levels too high, so such a compound's gap is typically 1 to 2 eV too narrow, and can close."], "structure": {"cell": {"a": 7.273, "b": 5.25, "c": 8.65, "beta": 110.85}, "sites": [["K", "2e", 0.149, 0.25, 0.369], ["Cu", "4f", 0.3907, 0.5012, 0.8495], ["I", "2e", 0.7297, 0.25, 0.9351], ["Br", "2e", 0.6086, 0.25, 0.3943], ["Cl", "2e", 0.1066, 0.25, 0.7175]], "relaxed_in": "r²SCAN+rVV10", "starting_structure": "a calculated one from the Open Quantum Materials Database"}, "values": {"r²SCAN_gap_without_the_coupling_eV": 2.44, "r²SCAN_gap_with_the_coupling_eV": 2.38, "valence_top_at": "Γ", "conduction_bottom_at": "Γ", "valence_spin_splitting_meV": 0, "valence_spin_splitting_coefficient_α_eV_Å": 0, "conduction_spin_splitting_meV": 0, "conduction_spin_splitting_coefficient_α_eV_Å": 0}, "ground_state": {"method": "r²SCAN+rVV10", "program": "dft", "energy_above_hull_meV_per_atom": 8, "magnetic_order": "none"}, "notes_on_the_results": {"notes": ["Without the coupling, neither edge is a threefold level that lies clear of the other bands, so no split-off energy is given."]}, "run_times": {"this_property": ["r²SCAN single point, 2 runs (12 atoms): 18 s (36 k-points) and 31 s (120 k-points) on 4 vCPUs (Intel Xeon).", "r²SCAN single point with band energies (12 atoms, 36 k-points, bands at 75 k-points): 11 s on 16 vCPUs (AMD EPYC).", "r²SCAN single point with band energies (12 atoms, 36 k-points, bands at 16 k-points): 20 s on 4 vCPUs (Intel Xeon).", "r²SCAN+SOC single point with band energies (12 atoms, 36 k-points, with a search for the band edges over many further k-points): 29 s on 16 vCPUs (Intel Xeon).", "Together these used 15 vCPU-minutes."]}}